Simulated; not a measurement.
{"formula": "Au6GeBi2", "space_group": "P-3m1", "property": "orbital make-up of the electronic states", "method": {"name": "r²SCAN, with Löwdin's projections of the states", "program": "our DFT code", "known_error": "In our tests on 61 crystals, our DFT code and VASP agreed within 0.05 eV on a centre and 1 point on a share nine times in ten, but another choice of orbitals often changes a share by 10 to 60% of itself, and typically moves a centre by 0.1 eV, or by 0.3 for an early metal's d and 0.7 for a metal's p."}, "notes": ["Our DFT code projects the states on free atoms' orbitals, made orthogonal by Löwdin's method, and our own script averages over energy, so counts and shares are approximate.", "A shell's centre is the mean energy of the middle 80% of its filled states, over all its element's atoms, and its marks are the means around their 10% and 90% points. Its count includes its share of the bonds, so a formally empty shell has one too.", "Energies are from the Fermi level, and states are counted down to −12 eV, or −17 for Ge 4s, Ge 4p, Bi 6s and Bi 6p. A shell may have gaps between its marks, so its centre is a mean and needn't be a level. Weight in a distant band can pull a mark far out, and the centre too.", "Densities of states are of both spins, and are converged to about 5%, except beside narrow peaks and in dips. Those at the Fermi level are averaged over about 0.1 eV, so beside a steep edge they take in its tail.", "The rest of the states lies in shells that aren't named, such as most elements' outer s, or in no orbital, as between the atoms. Most metals' empty p shells aren't projected on, so their neighbours' counts and shares take in part of that weight.", "These states are calculated without spin–orbit coupling, which would split Au 5d and Bi 6p."], "values": {"filled_shells": {"Au 5d": {"electrons_per_atom": 9.7, "centre_eV": -4.66, "lower_mark_eV": -6.2, "upper_mark_eV": -3.0}, "Ge 4s": {"electrons_per_atom": 1.7, "centre_eV": -8.72, "lower_mark_eV": -10.7, "upper_mark_eV": -1.5}, "Ge 4p": {"electrons_per_atom": 2.9, "centre_eV": -4.12, "lower_mark_eV": -7.3, "upper_mark_eV": -0.7}, "Bi 6s": {"electrons_per_atom": 2.0, "centre_eV": -11.15, "lower_mark_eV": -12.4, "upper_mark_eV": -4.3}, "Bi 6p": {"electrons_per_atom": 3.1, "centre_eV": -3.71, "lower_mark_eV": -6.9, "upper_mark_eV": -0.6}}, "states_at_the_fermi_level_per_eV_per_atom": 0.34, "mean_states_per_eV_per_atom_in_ranges_from_the_fermi_level": {"−1.5 to 0 eV": 0.33, "−0.3 to 0 eV": 0.31, "0 to 0.3 eV": 0.38, "0 to 1.5 eV": 0.4}, "shares_at_the_fermi_level_percent": {"Bi 6p": 33, "Au 5d": 17, "Ge 4p": 14, "Ge 4s": 4, "Bi 6s": 1, "the rest": 31}, "states_at_the_fermi_level_per_eV_per_atom_of_its_element": {"Au 5d": 0.088, "Ge 4s": 0.13, "Ge 4p": 0.42, "Bi 6s": 0.011, "Bi 6p": 0.5}}, "structure": {"cell": {"a": 6.136, "c": 5.727}, "sites": [["Au", "6i", 0.1788, 0.8212, 0.3118], ["Ge", "1a", 0, 0, 0], ["Bi", "2d", "1/3", "2/3", 0.8214]], "relaxed_in": "r²SCAN", "starting_structure": "a calculated one from the Alexandria database"}, "ground_state": {"method": "r²SCAN", "program": "our DFT code", "energy_above_hull_meV_per_atom": 102, "magnetic_order": "none"}, "notes_on_the_results": {"notes": ["Within 1.5 eV of the Fermi level the density of states, per eV and atom and averaged over about 0.1 eV, is highest (0.49) at the upper end of that range. Within 1.5 eV of the Fermi level it is lowest (0.26) at −1.25 eV.", "The remaining notes are on the crystal's structure and ground state.", "Spin–orbit coupling takes the ground state's density of states at the Fermi level from 0.34 to 0.41 per eV per atom."]}, "run_times": {"this_property": ["Our DFT code, r²SCAN single point with density of states (9 atoms, 294 k-points, 2,028-point k-mesh for the density of states): 22 s on 16 vCPUs (AMD EPYC)."]}}